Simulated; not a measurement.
{"material": "amorphous In₉₀Zn₁₀ oxide", "family": "amorphous oxide semiconductors", "design": {"base": "In", "second": "Zn", "second_percent": 10, "third": null, "third_percent": 0, "fourth": null, "fourth_percent": 0}, "nominal_atomic_percent": {"In": 36.73, "O": 59.18, "Zn": 4.08}, "method": "One cell of this glass, which learned potentials quenched from the melt and DFT then relaxed. One cell's values scatter about the glass's. Springs kept the hot anions from pairing. So fast a quench leaves more disorder than a real glass has, and the composition may really crystallise or unmix. VASP then calculated the cells in r²SCAN+rVV10 at one k-point, without spin. A cell counts as relaxed if no force is over 0.15 eV/Å. A learned potential proposes how the ions follow a strain or a field, and directions in which it slides are pinned. That can leave one cell's modulus a fifth too high. The moduli are Voigt's averages, an upper bound. Neighbours are counted within 1.32 times the cation's usual distance to its three nearest anions, and their means are over the cations. The mean bond length averages each kind of bond's median. The formation energy is from the elements' crystals and molecules, whose runs had their own cutoff and k-meshes, with no correction. The electrons' responses are plain r²SCAN's. ε∞ is from our DFT code, by perturbation theory on a 3×3×3 mesh, with the cells as VASP had relaxed them. The ions' part of κ is VASP's, with Born charges from a finite field at one k-point. The spectrum is VASP's, of independent electrons on a 3×3×3 mesh, with the empty bands raised by HSE06's shift. Tauc's line is fitted where α is 30,000 to 200,000 per cm, and no gap is given where it ends well below the cells' lowest transitions. The index is at 633 nm, from our DFT code's ε∞, with that spectrum's dispersion.", "check_against_measurements": {"summary": "Against measurements on dense films and bulk glasses of oxides and oxynitrides, this method's mean error, and its root-mean-square error in a change, were: density 1% low and 5% (45 cases); Young's modulus 18% low and 21% (29 cases); index 1% high and 3% (34 cases); dielectric constant κ 3% low and 37% (76 cases); Tauc gap 13% low and 23% (31 cases, and 1 with no value). Over amorphous materials of all sorts, they were 1% high and 2% for 50 bond lengths, and 1% high and 13% for 53 coordination numbers. No formation energy or thermal conductivity was compared. Those cases had ε∞ from VASP's finite field at one k-point, so the index and κ with our DFT code's ε∞ haven't been compared with measurements.", "properties": {"density": {"bar": "met", "least_change_taken_as_resolved": "12%"}, "Young's modulus": {"bar": "missed, with an error in a change of 21% (23% among films), against a bar of 11% and 64% for predicting no change", "least_change_taken_as_resolved": "26%"}, "refractive index": {"bar": "missed, with an error in a change of 4.1% among films, against a bar of 3.5% and 19% for predicting no change", "least_change_taken_as_resolved": "7%"}, "dielectric constant κ": {"bar": "missed, with an error in a change of 37% (45% among films), against a bar of 15% and 90% for predicting no change", "least_change_taken_as_resolved": "57%"}, "mean bond length": {"bar": "missed, with an error in a change of 2.7% among films, against a bar of 2% and 22% for predicting no change", "least_change_taken_as_resolved": "4%"}, "mean coordination number": {"bar": "missed, with an error in a change of 13% (15% among films), against a bar of 10% and 69% for predicting no change", "least_change_taken_as_resolved": "17%"}}}, "atoms_in_the_cell": {"In": 36, "O": 58, "Zn": 4}, "density_g_per_cm3": 6.502, "youngs_modulus_gpa": 83.744, "mean_coordination": 5.35, "mean_bond_length_angstrom": 2.13, "formation_energy_ev_per_atom": -1.745, "static_dielectric_constant": 17.153, "refractive_index": 2.163, "bulk_modulus_gpa": 80.337, "shear_modulus_gpa": 31.571, "electronic_dielectric_constant": 4.362, "hse06_gap_between_levels_at_gamma_ev": 2.13, "failures": [], "structure_from_the_learned_potential": {"cubic_cell_side_angstrom": 11.096, "positions_angstrom": {"In": [[10.364, 4.221, 0.671], [3.673, 4.633, 3.595], [9.659, 0.482, 5.358], [6.551, 5.21, 5.728], [4.348, 3.711, 0.079], [4.285, 2.755, 7.901], [4.641, 10.582, 6.121], [6.53, 1.388, 10.897], [1.291, 1.501, 0.197], [0.437, 3.29, 3.58], [6.534, 1.951, 5.082], [9.393, 1.138, 1.933], [3.136, 9.52, 2.203], [10.41, 9.124, 7.505], [0.993, 7.142, 2.863], [3.986, 7.35, 5.425], [7.19, 0.303, 7.97], [1.152, 6.017, 6.238], [1.527, 4.182, 9.372], [4.809, 6.151, 8.483], [10.722, 6.829, 9.9], [1.333, 1.288, 7.367], [8.691, 9.819, 10.711], [7.171, 3.878, 8.859], [0.764, 9.751, 10.718], [6.308, 10.849, 2.643], [7.404, 6.455, 0.174], [7.537, 8.152, 6.683], [5.374, 9.11, 10.68], [3.21, 6.557, 0.213], [9.168, 5.663, 3.853], [1.608, 9.719, 5.393], [7.133, 3.538, 2.45], [10.02, 1.361, 9.284], [5.953, 7.347, 2.873], [9.053, 8.956, 3.803]], "O": [[10.872, 5.015, 2.616], [11.052, 2.976, 10.211], [2.714, 0.562, 5.846], [5.069, 0.406, 4.274], [9.092, 10.494, 8.683], [3.955, 7.921, 9.578], [2.079, 7.91, 1.229], [6.258, 5.394, 9.927], [8.214, 4.479, 7.167], [9.124, 7.496, 7.96], [0.311, 5.572, 8.199], [5.51, 4.355, 7.395], [7.964, 1.968, 9.337], [6.073, 10.847, 9.69], [0.169, 2.27, 1.795], [0.858, 8.496, 8.998], [1.527, 9.179, 3.479], [5.675, 2.629, 1.282], [10.552, 2.182, 7.437], [8.065, 1.402, 6.348], [9.17, 5.544, 10.573], [5.145, 5.963, 4.277], [3.293, 9.067, 6.548], [1.002, 0.428, 9.29], [0.196, 10.797, 6.465], [4.413, 8.602, 3.775], [4.983, 3.232, 4.604], [10.249, 0.241, 0.09], [4.838, 10.297, 1.273], [5.212, 7.339, 0.895], [3.032, 6.431, 7.121], [10.246, 8.481, 0.023], [5.766, 6.999, 6.812], [2.323, 3.129, 7.619], [2.384, 3.074, 3.939], [7.699, 0.062, 0.952], [7.841, 6.886, 4.993], [6.361, 9.806, 6.911], [10.482, 5.088, 5.527], [7.74, 4.048, 4.405], [8.983, 9.515, 5.816], [7.305, 8.333, 10.441], [0.974, 5.579, 10.973], [7.454, 1.441, 3.259], [0.59, 8.029, 6.177], [7.407, 5.759, 2.18], [9.839, 10.821, 3.406], [5.4, 1.304, 6.964], [10.1, 7.403, 3.147], [7.224, 8.995, 2.892], [3.474, 5.144, 9.751], [2.017, 10.758, 0.862], [2.25, 6.174, 4.332], [5.439, 2.731, 9.622], [2.71, 2.693, 10.492], [8.672, 3.014, 1.177], [3.682, 4.989, 1.58], [10.104, 2.359, 4.613]], "Zn": [[3.597, 1.763, 4.544], [2.56, 8.133, 8.162], [9.498, 3.273, 6.226], [9.632, 5.756, 7.31]]}}, "structure_relaxed_by_dft": {"cubic_cell_side_angstrom": 11.078, "positions_angstrom": {"In": [[10.337, 4.184, 0.659], [3.679, 4.649, 3.578], [9.652, 0.501, 5.403], [6.587, 5.228, 5.738], [4.332, 3.689, 0.091], [4.259, 2.77, 7.974], [4.596, 10.573, 6.137], [6.557, 1.403, 10.91], [1.287, 1.491, 0.158], [0.448, 3.328, 3.59], [6.499, 1.922, 5.114], [9.409, 1.147, 2.0], [3.135, 9.511, 2.193], [10.41, 9.113, 7.523], [0.965, 7.119, 2.802], [3.981, 7.342, 5.417], [7.157, 0.324, 7.988], [1.169, 5.985, 6.199], [1.516, 4.183, 9.321], [4.802, 6.133, 8.454], [10.649, 6.791, 9.833], [1.347, 1.285, 7.323], [8.698, 9.802, 10.738], [7.216, 3.901, 8.865], [0.78, 9.679, 10.749], [6.317, 10.826, 2.652], [7.388, 6.442, 0.186], [7.52, 8.162, 6.755], [5.351, 9.105, 10.649], [3.176, 6.55, 0.176], [9.141, 5.662, 3.792], [1.587, 9.681, 5.354], [7.06, 3.502, 2.528], [10.018, 1.335, 9.244], [5.907, 7.343, 2.847], [9.015, 8.916, 3.893]], "O": [[10.872, 5.035, 2.576], [11.031, 2.967, 10.157], [2.696, 0.559, 5.788], [5.057, 0.375, 4.279], [9.061, 10.469, 8.696], [3.947, 7.907, 9.546], [2.041, 7.935, 1.162], [6.264, 5.433, 9.872], [8.219, 4.489, 7.157], [9.124, 7.476, 8.01], [0.298, 5.55, 8.142], [5.509, 4.325, 7.352], [7.978, 1.974, 9.341], [6.031, 10.862, 9.697], [0.212, 2.304, 1.785], [0.851, 8.467, 8.995], [1.514, 9.14, 3.44], [5.646, 2.608, 1.3], [10.51, 2.12, 7.346], [8.032, 1.412, 6.37], [9.117, 5.482, 10.537], [5.161, 5.961, 4.286], [3.259, 9.045, 6.535], [1.002, 0.412, 9.242], [0.214, 10.752, 6.461], [4.38, 8.586, 3.76], [5.079, 3.211, 4.343], [10.27, 0.232, 0.124], [4.85, 10.27, 1.282], [5.161, 7.324, 0.883], [3.036, 6.402, 7.099], [10.22, 8.421, 0.028], [5.764, 7.004, 6.807], [2.31, 3.143, 7.568], [2.383, 3.118, 4.039], [7.712, 0.068, 0.982], [7.922, 6.889, 5.074], [6.317, 9.804, 6.937], [10.491, 5.053, 5.459], [7.785, 4.064, 4.43], [8.947, 9.527, 5.89], [7.289, 8.335, 10.465], [0.957, 5.573, 10.919], [7.452, 1.424, 3.301], [0.561, 7.992, 6.155], [7.37, 5.751, 2.197], [9.816, 10.775, 3.458], [5.346, 1.323, 6.971], [10.056, 7.413, 3.109], [7.193, 8.967, 2.959], [3.478, 5.111, 9.72], [2.059, 10.754, 0.838], [2.252, 6.183, 4.291], [5.484, 2.765, 9.635], [2.734, 2.654, 10.399], [8.64, 3.013, 1.247], [3.616, 4.977, 1.56], [10.067, 2.333, 4.531]], "Zn": [[3.611, 1.752, 4.471], [2.542, 8.114, 8.145], [9.462, 3.278, 6.159], [9.622, 5.79, 7.198]]}}, "run_times": ["melt and quench on the learned potential PET-MAD-S 1.6 (98 atoms): 2,167 s on 16 vCPUs (Intel Xeon).", "r²SCAN response to a field in our DFT code, 4 runs (98 atoms): 26 to 30 s each on one H100."]}